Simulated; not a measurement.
{"formula": "LiPd2Ge", "space_group": "Fm-3m", "property": "relaxed structure and ground state", "method": {"name": "BLYP", "program": "dft", "in_general": "The crystal is relaxed with density functional theory in a plane-wave PAW code, using BLYP, a GGA functional, with spin. DFT starts from a learned potential's guess (PET-MAD or PET-OMat) where that lies near the starting structure, and from the starting structure too where the guess goes far. A few collinear magnetic orders are tried wherever a moment survives, and the relaxation keeps the starting symmetry unless such an order lowers it. All this is at 0 K, for perfectly ordered crystals, without zero-point energy, spin–orbit coupling, a Hubbard U or long-range dispersion forces."}, "structure": {"cell": {"a": 6.208}, "sites": [["Li", "4a", 0, 0, 0], ["Pd", "8c", 0.25, 0.25, 0.25], ["Ge", "4b", 0.5, 0.5, 0.5]], "relaxed_in": "BLYP", "starting_structure": "a calculated one from the Materials Project", "before_relaxation": {"space_group": "Fm-3m", "cell": {"a": 6.024}, "sites": [["Li", "4a", 0, 0, 0], ["Pd", "8c", 0.25, 0.25, 0.25], ["Ge", "4b", 0.5, 0.5, 0.5]]}}, "values": {"volume_Å3_per_atom": 14.95, "density_g_per_cm3": 8.12, "formation_energy_eV_per_atom": -0.549, "band_gap_eV": 0.0, "magnetic_order": "none"}, "notes_on_the_results": {"notes": ["Relaxed LiPd₂Ge: space group Fm-3m, 4 atoms in the primitive cell, 14.95 Å³ per atom, 8.12 g/cm³", "Neighbours: Li has 8 Pd at 2.69 Å and 6 Ge at 3.10 Å. Pd has 4 Li at 2.69 Å, 4 Ge at 2.69 Å and 6 Pd at 3.10 Å. Ge has 8 Pd at 2.69 Å and 6 Li at 3.10 Å.", "Formation energy: −0.549 eV per atom, from bcc Li (space group Im-3m), fcc Pd (space group Fm-3m, ferromagnetic in BLYP, unlike the real metal) and Ge (space group Fd-3m).", "Magnetism: no moments. No lower state came from starting with parallel spins.", "Band gap (BLYP): none, so it is a metal. The density of states at the Fermi level, averaged over about 0.1 eV, is 0.48 per eV per atom."]}, "run_times": {"this_calculation": ["BLYP single point, 4 runs (4 atoms): from 3 s (6×6×6 k-mesh, spin-polarised) to 4 s (8×8×8 k-mesh, light settings) on 4 vCPUs, summing to 13 s.", "BLYP relaxation, 2 runs (4 atoms): 4 s (9×9×9 k-mesh, 5 steps) and 6 s (15×15×15 k-mesh, 4 steps) on 4 vCPUs (AMD EPYC).", "BLYP single point with band energies (4 atoms, 9×9×9 k-mesh, bands at 132 k-points): 4 s on 4 vCPUs (AMD EPYC).", "Together these used 1.8 vCPU-minutes."]}}